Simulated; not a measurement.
{"formula": "K2AgZnBr5", "space_group": "Cmc2_1", "property": "Bader charges", "method": {"name": "r²SCAN+rVV10, with Bader's analysis of the density", "program": "our DFT code", "known_error": "In our tests on over 100 crystals, our DFT code's and VASP's mean charges of an element differed by 0.01 e in the median, and by about 0.3 e at most, in perchlorates, where our DFT code's match a calculation with all the electrons."}, "notes": ["Sites are numbered by element in the order of the structure's list, and are given only where an element's atoms differ by 0.05 e or more.", "A Bader charge is not an oxidation state: in a salt it's usually smaller, and in an alloy it also counts how the atoms share the space.", "Our own script averages the atoms' charges, and gives any maximum of the density on a bond between two like atoms of a non-metal or metalloid to those atoms.", "The remaining notes are on the crystal's structure and ground state.", "r²SCAN+rVV10 puts Cu's and Ag's filled d levels too high, so such a compound's gap is typically 1 to 2 eV too narrow, and can close."], "values": {"mean_charges_e": {"K": 0.84, "Ag": 0.5, "Zn": 1.03, "Br": -0.64}, "charges_of_unlike_sites_e": {"Br1": -0.55, "Br2": -0.67, "Br3": -0.61, "Br4": -0.72, "Br5": -0.66}, "mean_basin_volumes_Å3": {"K": 20.9, "Ag": 21.3, "Zn": 13.5, "Br": 36.9}}, "structure": {"cell": {"a": 4.133, "b": 19.179, "c": 13.191}, "sites": [["K", "4a", 0, 0.1272, 0], ["K", "4a", 0, 0.1297, 0.3685], ["Ag", "4a", 0, 0.2257, 0.7145], ["Zn", "4a", 0, 0.4329, 0.1133], ["Br", "4a", 0, 0.0433, 0.7103], ["Br", "4a", 0, 0.2992, 0.3479], ["Br", "4a", 0, 0.3124, 0.0596], ["Br", "4a", 0, 0.3644, 0.6847], ["Br", "4a", 0, 0.4951, 0.9559]], "relaxed_in": "r²SCAN+rVV10", "starting_structure": "a calculated one from the Alexandria database"}, "ground_state": {"method": "r²SCAN+rVV10", "program": "our DFT code", "energy_above_hull_meV_per_atom": 24, "magnetic_order": "none"}, "run_times": {"this_property": ["Our DFT code, r²SCAN+rVV10 single point with Bader charges (18 atoms, 80 k-points): 28 s on 16 vCPUs (Intel Xeon)."]}}